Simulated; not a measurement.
{"formula": "Sr2UF8", "space_group": "C2/m", "property": "orbital make-up of the electronic states", "method": {"name": "r²SCAN+U (U = 1 eV on uranium), with Löwdin's projections of the states", "program": "dft", "known_error": "We haven't tested it with a U on an f shell, and without a U another choice of orbitals often changes a share by 10 to 60% of itself, and typically moves a centre by 0.1 eV, or by 0.3 for an early metal's d and 0.7 for a metal's p."}, "notes": ["The DFT code projects the states on free atoms' orbitals, made orthogonal by Löwdin's method, and our own script averages over energy, so counts and shares are approximate.", "A shell's centre is the mean energy of the middle 80% of its filled states, over all its element's atoms, and its marks are the means around their 10% and 90% points. Its count includes its share of the bonds, so a formally empty shell has one too.", "What a shell has below the lowest energy that is counted, as in the 2s bands of N, O and F, is left out, so its count can be short.", "Energies are from the valence-band top, and states are counted down to −12 eV. A shell may have gaps between its marks, so its centre is a mean and needn't be a level. Weight in a distant band can pull a mark far out, and the centre too.", "The U lowers the filled states of the shell that it acts on and raises the empty ones, so these figures depend on its size.", "In reality the 5f states of U are much changed by spin–orbit coupling and by correlation, which are left out, so their figures are only a rough guide.", "The shares of the highest filled and the lowest empty state are means over any states that are degenerate with them. Those within 0.3 eV can differ, since a flatter band nearby can outweigh that state.", "The rest of the states lies in shells that aren't named, such as most elements' outer s, or in no orbital, as between the atoms. Most metals' empty p shells aren't projected on, so their neighbours' counts and shares take in part of that weight.", "The empty d shell of Sr is projected on for the shares, and not for the counts.", "The d shells of Sr and U are wide enough to take in part of the neighbours' states, so their weight in the filled states can be too high.", "The remaining notes are on the crystal's structure and ground state.", "The ground state's moments on uranium are the spins alone, without the orbital moments that spin–orbit coupling brings. The real moments on uranium, and their order, may be quite different, or they may vanish.", "In our tests on UO₂, CeO₂ and CeF₃, the gap in r²SCAN+U was about 1 to 3 eV too narrow (against the measured gaps in Chen and Kaltsoyannis, J. Phys. Chem. C 126, 11426, 2022; Lukens et al., Chemical Science, 2023; and Itoh et al., Journal of Luminescence, 2009).", "With spin–orbit coupling a gap in r²SCAN+U is usually too narrow, so it needn't be nearer the real one than the gap without.", "r²SCAN+U can choose the wrong magnetic order, or give one to a crystal that really has none."], "caution": "The crystal's structure or ground state is in some doubt; see the notes after the results.", "structure": {"cell": {"a": 14.163, "b": 4.078, "c": 5.621, "beta": 110.66}, "sites": [["Sr", "4i", 0.3185, 0, 0.3179], ["U", "2a", 0, 0, 0], ["F", "4i", 0.092, 0, 0.4059], ["F", "4i", 0.1486, 0, 0.9373], ["F", "4i", 0.2907, 0, 0.7159], ["F", "4i", 0.4778, 0, 0.1967]], "relaxed_in": "r²SCAN+U (U = 1 eV on uranium)", "starting_structure": "a calculated one from the Alexandria database"}, "values": {"filled_shells": {"U 6d": {"electrons_per_atom": 1.1, "centre_eV": -5.55, "lower_mark_eV": -6.0, "upper_mark_eV": -4.5}, "U 5f": {"electrons_per_atom": 2.6, "centre_eV": -0.94, "lower_mark_eV": -4.8, "upper_mark_eV": 0.0}, "F 2p": {"electrons_per_atom": 5.6, "centre_eV": -4.09, "lower_mark_eV": -5.6, "upper_mark_eV": -2.7}}, "shares_within_0.3_eV_of_the_valence_band_top_percent": {"U 5f": 94, "F 2p": 5, "the rest": 1}, "shares_within_0.3_eV_of_the_conduction_band_bottom_percent": {"U 5f": 92, "F 2p": 6, "the rest": 1}, "shares_of_the_highest_filled_state_percent": {"U 5f": 93, "F 2p": 6, "the rest": 1}, "shares_of_the_lowest_empty_state_percent": {"U 5f": 95, "F 2p": 4, "Sr 4d": 1, "the rest": 1}}, "ground_state": {"method": "r²SCAN+U", "program": "dft", "energy_above_hull_meV_per_atom": 16, "magnetic_order": "antiferromagnetic", "kind_of_order_is_decided_in_this_method": false}, "notes_on_the_results": {"notes": ["The remaining notes are on the crystal's structure and ground state.", "The magnetic order is undecided, since the lowest states are too close to rank with confidence.", "The gap depends on the order: in r²SCAN+U and on the same k-points, another state, with a net moment of 2.0 μB per formula unit, has a gap that is 0.13 eV narrower.", "The electrons with a U may settle in several states, and this is the lowest that a search found in this cell."]}, "run_times": {"this_property": ["r²SCAN+U single point with density of states, 2 runs (22 atoms, 80 k-points, 693-point k-mesh for the density of states, spin-polarised): 3.0 to 4.8 min each on 16 vCPUs (Intel Xeon).", "Of these, the runs added for the analysis of the shells (methods run: r²SCAN+U) used 78 vCPU-minutes.", "Of these, the runs added for the analysis of the band edges (methods run: r²SCAN+U) used 47 vCPU-minutes.", "A calculation may also rest on runs that weren't added for it."]}}